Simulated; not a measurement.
{"material": "amorphous Zr₆₉Si₂₅Hf₆ oxide", "family": "amorphous high-κ oxides", "design": {"base": "Zr", "second": "Si", "second_percent": 25, "third": "Hf", "third_percent": 6, "fourth": null, "fourth_percent": 0, "nitrogen": 0}, "nominal_atomic_percent": {"Hf": 2.0, "O": 66.67, "Si": 8.33, "Zr": 23.0}, "method": "One cell of this glass, which learned potentials quenched from the melt and DFT then relaxed. One cell's values scatter about the glass's. Springs kept the hot anions from pairing. So fast a quench leaves more disorder than a real glass has, and the composition may really crystallise or unmix. VASP then calculated the cells in r²SCAN+rVV10 at one k-point, without spin. A cell counts as relaxed if no force is over 0.15 eV/Å. A learned potential proposes how the ions follow a strain or a field, and directions in which it slides are pinned. That can leave one cell's modulus a fifth too high. The moduli are Voigt's averages, an upper bound. Neighbours are counted within 1.32 times the cation's usual distance to its three nearest anions, and their means are over the cations. The mean bond length averages each kind of bond's median. The formation energy is from the elements' crystals and molecules, whose runs had their own cutoff and k-meshes, with no correction. The electrons' responses are plain r²SCAN's. The spectrum is of independent electrons on a finer mesh, with the empty bands raised by HSE06's shift. Tauc's line is fitted where α is 30,000 to 200,000 per cm, and no gap is given where it ends well below the cells' lowest transitions. The index is at 633 nm, from ε∞ in a finite field, with that spectrum's dispersion.", "check_against_measurements": {"summary": "Against measurements on dense films and bulk glasses of oxides and oxynitrides, this method's mean error, and its root-mean-square error in a change, were: density 1% low and 5% (45 cases); Young's modulus 18% low and 21% (29 cases); index 1% high and 3% (34 cases); dielectric constant κ 3% low and 37% (76 cases); Tauc gap 13% low and 23% (31 cases, and 1 with no value). Over amorphous materials of all sorts, they were 1% high and 2% for 50 bond lengths, and 1% high and 13% for 53 coordination numbers. No formation energy or thermal conductivity was compared.", "properties": {"density": {"bar": "met", "least_change_taken_as_resolved": "12%"}, "Young's modulus": {"bar": "missed, with an error in a change of 21% (23% among films), against a bar of 11% and 64% for predicting no change", "least_change_taken_as_resolved": "26%"}, "refractive index": {"bar": "missed, with an error in a change of 4.1% among films, against a bar of 3.5% and 19% for predicting no change", "least_change_taken_as_resolved": "7%"}, "dielectric constant κ": {"bar": "missed, with an error in a change of 37% (45% among films), against a bar of 15% and 90% for predicting no change", "least_change_taken_as_resolved": "57%"}, "Tauc gap": {"bar": "missed, with an error in a change of 23%, against a bar of 9% and 39% for predicting no change", "least_change_taken_as_resolved": "26%"}, "mean bond length": {"bar": "missed, with an error in a change of 2.7% among films, against a bar of 2% and 22% for predicting no change", "least_change_taken_as_resolved": "4%"}, "mean coordination number": {"bar": "missed, with an error in a change of 13% (15% among films), against a bar of 10% and 69% for predicting no change", "least_change_taken_as_resolved": "17%"}}}, "known_limit": "In the comparison with measurements, five of nine films with much La or Zr had a calculated κ of 1.6 to 1.8 times the measured one, though two of LaLuO₃ had a third too little. So a rise in κ that comes from adding either may not be real.", "atoms_in_the_cell": {"Hf": 2, "O": 68, "Si": 9, "Zr": 23}, "density_g_per_cm3": 4.959, "youngs_modulus_gpa": 108.726, "mean_coordination": 5.735, "mean_bond_length_angstrom": 2.026, "formation_energy_ev_per_atom": -3.457, "bulk_modulus_gpa": 98.447, "shear_modulus_gpa": 41.311, "failures": [], "structure_from_the_learned_potential": {"cubic_cell_side_angstrom": 10.839, "positions_angstrom": {"Hf": [[0.742, 0.998, 9.691], [1.145, 3.917, 4.426]], "O": [[0.137, 7.467, 4.716], [3.011, 6.754, 4.427], [0.017, 10.778, 0.45], [10.102, 7.623, 7.439], [5.895, 5.289, 8.777], [1.816, 6.053, 9.125], [4.81, 2.393, 9.413], [9.096, 4.317, 2.049], [1.892, 2.57, 3.045], [1.324, 0.626, 7.696], [6.008, 0.603, 1.366], [0.261, 2.556, 0.661], [6.621, 10.823, 6.655], [10.189, 5.051, 4.252], [10.65, 9.801, 6.135], [9.815, 10.633, 2.974], [10.715, 4.305, 9.113], [1.96, 2.591, 9.411], [3.361, 2.163, 0.667], [8.092, 6.357, 4.948], [9.199, 7.342, 2.415], [10.605, 3.068, 6.88], [4.39, 8.166, 8.841], [7.847, 9.518, 4.588], [7.843, 3.696, 4.449], [0.582, 8.184, 10.346], [4.375, 5.636, 2.571], [1.62, 8.742, 7.615], [4.855, 8.546, 3.894], [4.131, 9.265, 6.362], [3.57, 6.357, 7.092], [4.952, 10.687, 8.678], [8.975, 0.92, 5.989], [0.911, 0.591, 4.409], [2.341, 10.505, 9.895], [5.311, 3.022, 5.978], [10.294, 9.99, 8.79], [7.24, 2.872, 7.42], [0.341, 5.873, 0.607], [4.478, 2.437, 3.001], [6.566, 7.847, 6.549], [3.893, 9.451, 1.341], [1.013, 5.442, 6.233], [10.273, 2.674, 3.778], [3.395, 4.158, 8.439], [0.951, 8.387, 2.398], [2.282, 9.124, 4.768], [1.945, 2.727, 5.887], [3.845, 1.078, 6.805], [2.684, 7.248, 0.482], [3.598, 4.49, 0.032], [7.131, 0.943, 4.084], [1.975, 0.106, 2.049], [3.348, 4.217, 4.441], [6.626, 7.758, 2.28], [8.376, 4.016, 9.988], [8.36, 1.267, 1.131], [7.142, 1.134, 9.78], [7.621, 9.28, 9.095], [6.388, 3.226, 0.686], [4.019, 0.184, 4.126], [8.583, 4.968, 7.079], [9.701, 1.531, 9.185], [5.298, 6.612, 0.12], [1.554, 5.051, 2.759], [5.543, 5.769, 4.939], [7.982, 6.502, 0.266], [8.195, 9.267, 0.934]], "Si": [[3.466, 3.135, 9.893], [6.87, 1.713, 0.445], [4.114, 5.632, 4.206], [9.171, 3.886, 3.589], [8.015, 7.668, 1.369], [1.317, 6.778, 10.475], [10.83, 9.056, 7.598], [3.864, 9.515, 4.768], [7.668, 0.167, 5.424]], "Zr": [[7.834, 10.706, 2.555], [4.0, 0.705, 1.964], [0.157, 6.592, 2.75], [0.15, 1.161, 6.136], [5.618, 1.615, 7.796], [10.062, 4.19, 0.24], [6.0, 9.055, 7.998], [3.792, 2.16, 5.043], [6.722, 7.747, 4.656], [9.744, 6.26, 6.055], [1.797, 9.358, 0.67], [4.571, 7.571, 1.641], [9.045, 3.199, 8.197], [0.377, 9.474, 4.129], [3.272, 3.802, 2.028], [2.205, 7.263, 6.176], [4.052, 6.18, 9.095], [1.472, 4.175, 7.884], [6.656, 5.037, 10.552], [6.871, 4.436, 5.994], [3.108, 10.311, 7.946], [8.733, 10.534, 10.057], [0.338, 1.27, 2.277]]}}, "structure_relaxed_by_dft": {"cubic_cell_side_angstrom": 10.832, "positions_angstrom": {"Hf": [[0.754, 1.015, 9.704], [1.141, 3.91, 4.425]], "O": [[0.139, 7.461, 4.727], [2.985, 6.753, 4.405], [0.021, 10.776, 0.459], [10.122, 7.601, 7.443], [5.891, 5.277, 8.749], [1.811, 6.041, 9.13], [4.836, 2.412, 9.41], [9.066, 4.307, 2.042], [1.907, 2.559, 3.059], [1.337, 0.639, 7.709], [6.013, 0.59, 1.357], [0.266, 2.567, 0.663], [6.62, 10.818, 6.652], [10.176, 5.046, 4.248], [10.64, 9.805, 6.149], [9.802, 10.628, 2.971], [10.706, 4.281, 9.117], [1.966, 2.606, 9.402], [3.353, 2.172, 0.653], [8.092, 6.347, 4.934], [9.201, 7.319, 2.42], [10.595, 3.075, 6.875], [4.393, 8.158, 8.823], [7.866, 9.507, 4.604], [7.824, 3.696, 4.457], [0.583, 8.191, 10.33], [4.378, 5.626, 2.572], [1.633, 8.736, 7.609], [4.852, 8.533, 3.894], [4.155, 9.282, 6.358], [3.538, 6.347, 7.065], [4.949, 10.686, 8.682], [8.974, 0.936, 5.982], [0.904, 0.594, 4.411], [2.346, 10.511, 9.905], [5.299, 3.023, 5.97], [10.305, 9.984, 8.796], [7.231, 2.857, 7.403], [0.341, 5.875, 0.619], [4.475, 2.446, 2.987], [6.567, 7.821, 6.545], [3.888, 9.445, 1.354], [1.001, 5.429, 6.22], [10.263, 2.676, 3.767], [3.405, 4.151, 8.42], [0.942, 8.407, 2.413], [2.277, 9.125, 4.783], [1.931, 2.713, 5.874], [3.83, 1.074, 6.795], [2.67, 7.247, 0.505], [3.622, 4.501, 0.02], [7.113, 0.925, 4.075], [1.986, 0.126, 2.044], [3.33, 4.217, 4.448], [6.63, 7.757, 2.263], [8.351, 4.004, 9.975], [8.366, 1.258, 1.125], [7.151, 1.136, 9.768], [7.623, 9.269, 9.085], [6.38, 3.219, 0.703], [4.021, 0.183, 4.114], [8.564, 4.96, 7.084], [9.705, 1.524, 9.172], [5.293, 6.608, 0.105], [1.557, 5.042, 2.756], [5.527, 5.776, 4.942], [7.99, 6.48, 0.259], [8.217, 9.246, 0.924]], "Si": [[3.476, 3.136, 9.885], [6.872, 1.71, 0.443], [4.099, 5.63, 4.208], [9.149, 3.883, 3.588], [8.027, 7.652, 1.359], [1.313, 6.778, 10.477], [10.832, 9.046, 7.606], [3.864, 9.512, 4.767], [7.673, 0.166, 5.422]], "Zr": [[7.824, 10.689, 2.549], [4.0, 0.706, 1.955], [0.178, 6.592, 2.759], [0.162, 1.174, 6.154], [5.606, 1.618, 7.779], [10.044, 4.196, 0.237], [6.001, 9.057, 7.982], [3.778, 2.156, 5.037], [6.725, 7.736, 4.649], [9.73, 6.241, 6.06], [1.785, 9.358, 0.685], [4.573, 7.565, 1.638], [9.025, 3.188, 8.193], [0.357, 9.482, 4.142], [3.275, 3.811, 2.019], [2.167, 7.262, 6.151], [4.055, 6.167, 9.062], [1.471, 4.185, 7.886], [6.638, 5.024, 10.545], [6.842, 4.439, 6.009], [3.104, 10.306, 7.956], [8.739, 10.522, 10.047], [0.337, 1.276, 2.28]]}}, "run_times": ["melt and quench on the learned potential PET-MAD-S 1.6 (with VASP's single points, to correct its pressure), 6 runs (99 to 102 atoms): 4,803 to 5,367 s each on 4 vCPUs (AMD EPYC, Intel Xeon).", "r²SCAN+rVV10 relaxation in VASP, 6 runs (99 to 102 atoms): 331 to 693 s each on 16 vCPUs (AMD EPYC).", "r²SCAN response to a field in VASP, 4 runs (99 to 102 atoms): 936 to 2,541 s each on 16 vCPUs (AMD EPYC, Intel Xeon).", "r²SCAN+rVV10 force constants in VASP, 4 runs (99 to 102 atoms): 441 to 596 s each on 16 vCPUs (AMD EPYC, Intel Xeon).", "r²SCAN+rVV10 elastic constants in VASP, 6 runs (99 to 102 atoms): 632 to 1,101 s each on 16 vCPUs (AMD EPYC, Intel Xeon).", "HSE06 levels in VASP, 4 runs (99 to 102 atoms): 197 to 303 s each on 16 vCPUs (AMD EPYC).", "r²SCAN optical spectrum in VASP, 4 runs (99 to 102 atoms): 509 to 1,527 s each on 16 vCPUs (AMD EPYC)."]}